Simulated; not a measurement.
{"formula": "CuRuO(AsO4)", "space_group": "P-1", "property": "band gap", "method": {"name": "HSE06, without phonons or spin–orbit coupling", "program": "dft", "known_error": "In our tests on 44 magnetic insulators of 3d metals, HSE06 missed the measured gap, mostly an edge of absorption, by 0.7 eV on average, and was usually too wide."}, "notes": ["Whether the gap is direct is judged in the zone of the magnetic cell, which is twice as large as the crystal's primitive cell and folds its bands.", "An atomic sphere holds only a third to three quarters of a 4d or 5d ion's spin.", "The remaining notes are on the crystal's structure and ground state.", "r²SCAN binds monovalent Cu in oxides too weakly against divalent Cu and the metal, by about 0.1 eV for each Cu atom in our test against measurement. So it makes Cu₂O unstable against CuO and Cu, though the real one is stable.", "r²SCAN can choose the wrong magnetic order, or give one to a crystal that really has none."], "caution": "Some of these results are doubtful; see the notes after them.", "values": {"band_gap_eV": 1.4, "gap_type": "indirect", "least_direct_gap_eV": 1.56, "sizes_of_the_largest_moments_within_atomic_spheres_μB": {"Cu": 0.65, "Ru": 0.62, "O": 0.14}}, "structure": {"cell": {"a": 5.203, "b": 5.445, "c": 7.129, "alpha": 104.15, "beta": 101.48, "gamma": 107.72}, "sites": [["Cu", "2i", 0.3466, 0.7347, 0.2732], ["Ru", "1a", 0, 0, 0], ["Ru", "1b", 0, 0, 0.5], ["As", "2i", 0.3107, 0.6706, 0.7647], ["O", "2i", 0.0051, 0.6288, 0.8314], ["O", "2i", 0.1009, 0.9269, 0.2489], ["O", "2i", 0.3245, 0.8763, 0.6161], ["O", "2i", 0.3257, 0.3726, 0.6262], ["O", "2i", 0.414, 0.2152, 0.0254]], "relaxed_in": "r²SCAN", "starting_structure": "a calculated one from the Alexandria database"}, "ground_state": {"method": "r²SCAN", "program": "dft", "energy_above_hull_meV_per_atom": 51, "band_gap_eV": 0.16, "magnetic_order": "antiferromagnetic", "kind_of_order_is_decided_in_this_method": false}, "notes_on_the_results": {"notes": ["HSE06 can hold up moments and open a false gap in a compound of a 4d or 5d metal that is really a metal, as many ruthenates and molybdates are.", "The remaining notes are on the crystal's structure and ground state.", "The crystal's relaxation moved far from the starting structure.", "The crystal's relaxation began in space group C2/c with 16 atoms in the primitive cell, and didn't keep that symmetry.", "The magnetic order is undecided, since the lowest states are too close to rank with confidence.", "The ground state leaves out spin–orbit coupling, which is strong on Ru, and can change or remove the moments, and with them the order and any gap."]}, "run_times": {"this_property": ["HSE06 single point with band energies, 3 runs (32 atoms, 24 k-points, spin-polarised): from 2.9 min (bands at 7 k-points) to 4.6 min (bands at 15 k-points) on 16 vCPUs (Intel Xeon), summing to 11 min.", "PBEsol+U single point (32 atoms, 8 k-points, spin-polarised): 29 s on 4 vCPUs (Intel Xeon).", "PBEsol+U single point (32 atoms, 8 k-points, spin-polarised): 20 s on 16 vCPUs (Intel Xeon).", "PBEsol+U search for the lowest filling of the orbitals (32 atoms, 8 k-points, spin-polarised, light settings): 3.6 min on 4 vCPUs (Intel Xeon).", "HSE06 single point with band energies (32 atoms, 24 k-points, bands at 5 k-points, spin-polarised): 21 min on 16 vCPUs (Intel Xeon).", "Together these used 9.1 vCPU-hours."]}}